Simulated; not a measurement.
{"formula": "CuCrSnSe4", "space_group": "Imma", "property": "magnetic ground state among collinear orders", "method": {"name": "r²SCAN", "program": "dft", "known_error": "On insulators without a U in our tests, it told rightly whether a magnet has a net moment or is an antiferromagnet in 124 of 135, missed measured ordered moments by 0.4 μB on average, and gave an order to 9 of 22 that really have none. Its competing phases and elements may have used one too. Put on one zero, their energies agreed within 0.13 meV per atom in nine of ten, but about one magnetic run in fifty ended in another state."}, "notes": ["The moments are spins alone, and a site's is that within a sphere whose radius is about 0.4 of its atom's shortest bond.", "A label such as Se1 counts that element's sites, in the structure's order.", "The values with spin–orbit coupling rest on a further run, with no atom moved and the spins started along c. All the others leave it out."], "caution": "Some of these results are doubtful; see the notes after them.", "values": {"magnetic_order": "antiferromagnetic", "kind_of_order_is_decided_in_this_method": true, "net_moment_μB_per_formula_unit": 0.0, "site_moments_μB": {"Cr": [2.92, -2.92], "Se1": [0.07, -0.07], "Se2": [0.04, -0.04]}, "with_spin_orbit": {"sizes_of_spin_moments_μB": {"Cr": 2.92}}, "without_it_on_the_same_k_points": {"sizes_of_spin_moments_μB": {"Cr": 2.92}}, "list_of_orders": [{"order": "the ground state's order (spins opposed in none of the Cr–Cr pairs at 3.77 Å and all at 6.58 Å)", "energy_meV_per_magnetic_atom": -15.5}, {"order": "spins opposed in none of the Cr–Cr pairs at 3.77 Å and half at 6.58 Å", "energy_meV_per_magnetic_atom": -8.4}, {"order": "parallel spins", "energy_meV_per_magnetic_atom": 0}, {"order": "spins opposed in half of the Cr–Cr pairs at 3.77 Å and half at 6.58 Å", "energy_meV_per_magnetic_atom": 1.5}, {"order": "spins opposed in all of the Cr–Cr pairs at 3.77 Å and all at 6.58 Å", "energy_meV_per_magnetic_atom": 12.7}]}, "structure": {"cell": {"a": 7.544, "b": 7.666, "c": 10.693}, "sites": [["Cu", "4e", 0, 0.25, 0.6333], ["Cr", "4c", 0.25, 0.25, 0.25], ["Sn", "4a", 0, 0, 0], ["Se", "8h", 0, 0.0213, 0.2509], ["Se", "8i", 0.2475, 0.25, 0.4891]], "relaxed_in": "r²SCAN", "starting_structure": "a calculated one from the Materials Project"}, "ground_state": {"method": "r²SCAN", "program": "dft", "energy_above_hull_meV_per_atom": 0}, "notes_on_the_results": {"notes": ["By their coarse meshes of k-points, the list's energies can be several meV off.", "Spins are parallel out to 3.77 Å, and opposed in all of the Cr–Cr pairs at 6.58 Å and in none at 7.54 Å. The spins form alternating (001) layers, 5.3 Å apart.", "This is the lowest state found from eight collinear starts. The list's distances and energies, per Cr, are from rougher runs with fewer k-points, on the structure relaxed from parallel spins. With the two compared states relaxed and with the full k-points, this state lies 15.8 meV per Cr below parallel spins. The list leaves out further states, from +15.1 up.", "The ground state's band edges weren't searched for again with spin–orbit coupling, so its gap with that may be too wide.", "Calculated moments can open a gap as narrow as this crystal's in one that is really a metal, as r²SCAN's do in TaSe₂, though a real gap may also be wider."]}}